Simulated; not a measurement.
{"material": "Pm-3m LaZn(111) on Pbcn W₂C(010)", "family": "joints between two conductors", "design": {"substrate": "W2C", "film": "LaZn", "fit": 1}, "method": "One abrupt interface between two stoichiometric slabs in vacuum, at 0 K, with the film strained to the substrate. Indices are on the axes of each space group's standard setting. Each crystal was relaxed beforehand in r²SCAN+rVV10 in VASP. The learned potential PET-MAD ranked its faces and endings, and with D3 chose the arrangement, and but for magnetic metals and some other magnets set the film's thinning and inner displacements and each slab's far face, which DFT holds as they are. r²SCAN+rVV10 in our DFT code (PAW, 480 eV, dipole correction) relaxed up to 6 Å on each side of the interface, and the same atoms of each slab alone, for up to three pairs of endings. The values are those of the pair whose joined cell has the lowest energy in that DFT, once their unlike far faces are allowed for. The joined cells have the same atoms, and what one far face costs more than another is taken from single points of the same method, on slabs as wide as one repeat of the ending, which have those far faces, as the potential relaxed them, under the same top. A pair whose interface has other shares of the elements can't be compared in that way. It is placed by its work of separation less the cost of its two cuts, which is the potential's with the bare slabs' gain in DFT taken off, against a pair that differs from it in nothing else, and where two do, against the one that puts it further forward.", "check_against_measurements": {"summary": "The works were compared with published values for 30 pairs. The 6 pairs of solid elements, whose values rest on estimated surface energies, were 0.27 J/m² off (root mean square), but the 24 of a metal on a carbide, nitride or boride, mostly measured as liquid drops and then raised by 28% (the median by which the solid metals' calculated surface energies exceed their liquids' measured surface tensions), were 1.3 J/m² too high on average, and their differences hardly beat predicting none (1.15 against 1.26 J/m²). The work functions of 41 faces, nearly all of elements, were 0.31 eV off, and 0.11 eV too low on average. Works between other compounds, and the distance, are unchecked. About a fifth of the library was added after this comparison: most of its magnets, ordered alloys and semimetals, every crystal of over 24 atoms, and those with Pr, Nd or a noble gas.", "properties": {"work of separation": {"bar": "missed, with an error in a change of 1.18 J/m², against a bar of 0.45 and 1.44 for predicting no change", "least_change_taken_as_resolved": "1.45 J/m²"}, "contact potential": {"bar": "missed, with an error in a change of 0.41 eV, against a bar of 0.30 and 0.82 for predicting no change", "least_change_taken_as_resolved": "0.45 eV"}}}, "warnings": ["Nothing tests how far the two crystals would react in time, or whether this interface could be grown. Other faces, endings or oxygen contents can give very different values."], "caution": "Some of these results are doubtful; see the notes after them.", "substrate": {"formula": "W2C", "space_group": "Pbcn", "lattice_lengths_A": [4.705, 6.063, 5.194], "face": "(010)", "cells_in_the_ending": 1, "outer_planes_before_relaxing": "W₂C, W₂C at 1.5 Å", "on_the_relaxed_bare_face": "each element's outermost atom lies at a depth of 0.0 Å for C and 0.3 Å for W", "bare_work_function_eV": 4.43}, "film": {"formula": "LaZn", "space_group": "Pm-3m", "lattice_lengths_A": [3.736, 3.736, 3.736], "face": "(111)", "cells_in_the_ending": 1, "outer_planes_before_relaxing": "Zn, La at 1.1 Å, Zn at 2.2 Å", "on_the_relaxed_bare_face": "each element's outermost atom lies at a depth of 0.0 Å for Zn and 0.7 Å for La", "note": "The lattice lengths are the unstrained crystal's, and the bare levels the strained film's.", "bare_work_function_eV": 3.43}, "fit": "2 cells of LaZn(111) on 2 of W₂C(010), with [10-1] along [001], in 48.9 Å² and 72 atoms; the film is strained by +2.8% and −1.7% in the plane and −0.4% along its normal", "values": {"work_of_separation_J_per_m2": 3.71, "shortest_distance_across_A": 2.14, "contact_potential_eV": -1.0}, "standard_errors": {}, "definitions": {"work_of_separation_J_per_m2": "The energy to part the interface into two relaxed slabs, with the film still strained.", "shortest_distance_across_A": "The shortest distance between an atom of the substrate and one of the film.", "contact_potential_eV": "The film's work function less the substrate's, on the bare faces that join."}, "search": ["the learned potential PET-MAD, with D3's dispersion, relaxed 32 placings of 4 pairs of endings, and has a work of separation of 3.65 J/m² for this one", "W₂C ends, before relaxing and in one cell of its face, in W₂C, W₂C at 1.5 Å", "LaZn ends, before relaxing and in one cell of its face, in Zn, La at 1.1 Å, Zn at 2.2 Å"], "other_endings": ["in the same DFT with W₂C ending in W₂C, W₂C at 1.6 Å, which ranks 0.12 J/m² behind: contact potential −1.31 eV and work of separation 3.85 J/m², with a bare work function of 4.73 eV for W₂C and Zn–C nearest across (its joined cell's furthest atom, of Zn, moved 1.41 Å; less sure, for a rearranged joined cell and a slab that may have changed form)", "in the same DFT with W₂C ending in W₂C, W₂C at 1.6 Å and LaZn ending in La, Zn at 1.1 Å, La at 2.2 Å, which ranks 0.29 J/m² behind: contact potential −2.22 eV and work of separation 3.67 J/m², with a bare work function of 4.73 eV for W₂C, a bare work function of 2.52 eV for LaZn and Zn–C nearest across (its joined cell's furthest atom, of La, moved 1.62 Å; less sure, for a rearranged joined cell)"], "bonding": "shortest distance across 2.14 Å (Zn–C, the film's atom first); contacts within 1.17 times their covalent radii and 0.7 Å of both atoms' shortest: Zn–C 2.0 per nm² at 2.14 Å, La–C 4.1 per nm² at 2.50–2.60 Å, Zn–W 12.3 per nm² at 2.65–3.02 Å, La–W 4.1 per nm² at 3.21–3.27 Å", "structure": {"cell_A": [[0.0, 5.194, 0.0], [-9.41, 0.0, 0.0], [0.0, 0.0, 38.4]], "symbols": "W W C C W W W W C C W W W W C C W W W W C C W W W W C C W W W W C C W W W W C C W W W W C C W W La Zn La Zn La Zn La Zn La Zn La Zn La Zn La Zn La Zn La Zn La Zn La Zn", "substrate_atoms": 48, "positions_from_the_learned_potential_A": [[-1.1, 2.86, 7.85], [-3.61, 4.92, 7.85], [-2.36, 1.29, 7.51], [-2.35, 3.89, 9.08], [-3.62, 2.19, 9.07], [-1.08, 0.4, 9.07], [-3.49, 4.75, 10.66], [-1.22, 3.04, 10.66], [-4.7, 1.29, 10.66], [-4.7, 3.89, 12.14], [-1.22, 0.43, 12.14], [-3.49, 2.17, 12.14], [-1.13, 3.03, 13.69], [-3.57, 4.76, 13.69], [-2.35, 1.3, 13.68], [-2.35, 3.91, 15.17], [-3.58, 2.17, 15.13], [-1.13, 0.45, 15.16], [-3.45, 4.75, 16.76], [-1.21, 3.04, 16.72], [-4.71, 1.28, 16.69], [-4.68, 3.84, 18.33], [-1.23, 0.42, 18.11], [-3.47, 2.23, 17.97], [-5.8, 2.86, 7.85], [-8.31, 4.92, 7.85], [-7.06, 1.29, 7.51], [-7.06, 3.89, 9.08], [-8.32, 2.19, 9.07], [-5.79, 0.4, 9.07], [-8.19, 4.75, 10.66], [-5.92, 3.04, 10.66], [-9.41, 1.29, 10.66], [-9.41, 3.89, 12.14], [-5.92, 0.43, 12.14], [-8.2, 2.17, 12.14], [-5.84, 3.03, 13.69], [-8.28, 4.77, 13.69], [-7.06, 1.3, 13.68], [-7.06, 3.89, 15.17], [-8.28, 2.17, 15.15], [-5.83, 0.42, 15.14], [-8.22, 4.78, 16.71], [-5.98, 2.98, 16.75], [-9.39, 1.33, 16.74], [-0.02, 3.93, 18.28], [-5.91, 0.26, 18.01], [-8.21, 2.27, 18.13], [-8.89, 1.26, 30.89], [-5.78, 1.27, 30.05], [-7.4, 3.87, 28.93], [-8.98, 1.29, 27.88], [-5.87, 1.29, 26.83], [-7.46, 3.89, 25.77], [-9.03, 1.29, 24.7], [-5.8, 1.25, 23.45], [-7.66, 3.93, 22.61], [-8.9, 1.26, 21.17], [-5.82, 2.41, 20.29], [-8.01, 4.89, 19.52], [-4.19, 3.86, 30.89], [-1.08, 3.87, 30.05], [-2.69, 1.28, 28.93], [-4.28, 3.88, 27.88], [-1.16, 3.88, 26.83], [-2.76, 1.29, 25.77], [-4.33, 3.89, 24.7], [-1.28, 3.95, 23.68], [-2.56, 1.36, 22.54], [-4.5, 4.51, 21.84], [-1.41, 3.32, 20.26], [-3.62, 0.2, 19.63]], "relaxed_positions_A": [[-1.1, 2.86, 7.85], [-3.61, 4.92, 7.85], [-2.36, 1.29, 7.51], [-2.35, 3.89, 9.08], [-3.62, 2.19, 9.07], [-1.08, 0.4, 9.07], [-3.49, 4.75, 10.66], [-1.22, 3.04, 10.66], [-4.7, 1.29, 10.66], [-4.7, 3.89, 12.14], [-1.22, 0.43, 12.14], [-3.49, 2.17, 12.14], [-1.14, 3.04, 13.69], [-3.56, 4.76, 13.68], [-2.35, 1.3, 13.7], [-2.35, 3.91, 15.19], [-3.58, 2.18, 15.14], [-1.13, 0.45, 15.18], [-3.46, 4.75, 16.77], [-1.2, 3.06, 16.73], [-4.73, 1.28, 16.72], [-4.67, 3.86, 18.35], [-1.25, 0.39, 18.09], [-3.47, 2.24, 17.97], [-5.8, 2.86, 7.85], [-8.31, 4.92, 7.85], [-7.06, 1.29, 7.51], [-7.06, 3.89, 9.08], [-8.32, 2.19, 9.07], [-5.79, 0.4, 9.07], [-8.19, 4.75, 10.66], [-5.92, 3.04, 10.66], [-9.41, 1.29, 10.66], [-9.41, 3.89, 12.14], [-5.92, 0.43, 12.14], [-8.2, 2.17, 12.14], [-5.85, 3.03, 13.68], [-8.27, 4.76, 13.68], [-7.06, 1.3, 13.7], [-7.06, 3.89, 15.19], [-8.27, 2.17, 15.17], [-5.83, 0.41, 15.15], [-8.21, 4.79, 16.73], [-5.97, 3.0, 16.75], [-9.4, 1.33, 16.77], [-0.02, 3.93, 18.32], [-5.9, 0.26, 18.06], [-8.19, 2.29, 18.12], [-8.84, 1.16, 30.98], [-5.72, 1.17, 30.14], [-7.34, 3.77, 29.02], [-8.92, 1.18, 27.96], [-5.81, 1.18, 26.92], [-7.41, 3.78, 25.86], [-8.98, 1.19, 24.79], [-5.85, 1.2, 23.62], [-7.71, 3.78, 22.74], [-8.8, 1.15, 21.39], [-5.73, 2.54, 20.32], [-8.03, 4.98, 19.56], [-4.13, 3.76, 30.98], [-1.02, 3.76, 30.14], [-2.63, 1.17, 29.02], [-4.22, 3.78, 27.96], [-1.1, 3.78, 26.92], [-2.7, 1.19, 25.86], [-4.27, 3.78, 24.79], [-1.24, 3.72, 23.85], [-2.36, 1.06, 22.68], [-4.89, 4.98, 21.79], [-1.31, 3.22, 20.34], [-3.53, 0.23, 19.72]], "largest_force_eV_per_A": 0.042}, "notes_on_the_results": {"warnings": ["The joined cell has rearranged, moving an atom of La in LaZn by 1.4 Å, and another search could end elsewhere.", "The pairs of endings don't all have the same shares of the elements at their interfaces. Between those that differ, the true order depends on the elements' chemical potentials, which the ranking leaves out.", "The comparison with measurements ranked the pairs of endings by their works of separation less the learned potential's costs of cutting their faces, and wasn't repeated with this ranking."]}, "run_times": ["structure search with the learned potential PET-MAD and D3 (72 atoms): 114 s on 16 vCPUs (Intel Xeon).", "r²SCAN+rVV10 relaxation of a slab in our DFT code, 7 runs (24 to 72 atoms): 34 to 384 s each on 16 vCPUs (AMD EPYC, Intel Xeon).", "r²SCAN+rVV10 single point of a slab in our DFT code, 7 runs (24 to 72 atoms): 28 to 180 s each on 16 vCPUs (AMD EPYC, Intel Xeon).", "r²SCAN+rVV10 single points of two or three slabs that differ in their far faces, for the ranking, in our DFT code (24 to 36 atoms): 157 s on 16 vCPUs (Intel Xeon)."]}